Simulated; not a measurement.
{"formula": "Ca4Bi2O", "space_group": "I4/mmm", "property": "point defect", "of": {"defect": "Te on Bi's site"}, "method": {"name": "r²SCAN+rVV10 supercell at one k-point, searched from several starting structures in PBEsol, corrected for its size, and set against HSE06's band edges", "program": "VASP 6.6.1, with our DFT code for the band edges and the permittivity, and pydefect 0.10.1 for the correction", "known_error": "Twenty donors' levels were 0.15 eV from measured ones on average, but the seven deeper than 0.1 eV were 0.4 off and the worst 1.4; formation energies were 0.5 eV off for Schottky and Frenkel pairs, nearly all in halides, and a like calculation of neutral oxygen vacancies was 0.8 eV off."}, "notes": ["Charges from +1 to −1 were calculated, in a supercell of 49 atoms whose images lie 10.5 Å apart. There, at one mean-value k-point, away from Γ, VASP relaxed eight defect structures with PBEsol, and then, with r²SCAN+rVV10, the best at each charge that the defect held. A relaxation stops, often at its first step in the second functional, once it is predicted to gain under 4 meV more in the first or 8 meV in the second, and that gain is counted. One that runs out of steps may have up to 50 meV left. The size correction (after Kumagai and Oba) uses a static permittivity of 18 to 44 by axis.", "Only the nearest neighbours are listed, so longer bonds may be left out.", "The remaining notes are on the crystal's structure and ground state.", "Without spin–orbit coupling, the gap in r²SCAN+rVV10 of a compound of Pb, Bi or Po can be far wider than the real one, as it is in PbTe and Bi₂Te₃.", "With spin–orbit coupling a gap in r²SCAN+rVV10 is usually too narrow, so it needn't be nearer the real one than the gap without."], "caution": "Some of these results are doubtful; see the notes after them.", "values": {"host_band_gap_eV": 1.43, "stable_charges": [1, 0], "transition_levels": [{"charges": "+1/0", "above_valence_band_eV": 1.42, "below_conduction_band_eV": 0.01, "kind": "shallow donor"}], "formation_energy_with_fermi_level_at_valence_band_top_eV": {"+1": -0.88, "0": 0.54}, "formation_energy_with_fermi_level_in_mid_gap_eV": -0.16, "growth_for_these_energies": {"favours_the_defect": "most", "chemical_potentials_from_elements_at_0_K_eV": {"Te": -3.85, "Bi": -2.87}, "in_equilibrium_with": ["elemental Ca", "solid CaO from the Materials Project", "solid CaTe from the Materials Project"]}}, "structure": {"cell": {"a": 4.715, "c": 16.432}, "sites": [["Ca", "4c", 0, 0.5, 0], ["Ca", "4e", 0, 0, 0.1632], ["Bi", "4e", 0, 0, 0.3594], ["O", "2a", 0, 0, 0]], "relaxed_in": "r²SCAN+rVV10", "starting_structure": "a calculated one from the Materials Project"}, "ground_state": {"method": "r²SCAN+rVV10", "program": "our DFT code", "energy_above_hull_meV_per_atom": 0, "magnetic_order": "none"}, "notes_on_the_results": {"notes": ["Aligned by the mean electrostatic potential, HSE06's valence-band top lies 0.15 eV below r²SCAN+rVV10's, and its conduction-band bottom 0.16 eV above r²SCAN+rVV10's, whose gap is 1.11 eV with the supercell's settings. These values leave out spin–orbit coupling, which narrows the ground state's gap by 0.52 eV. Unless it is said below, a deep level stays put while those edges move, so its depth changes by that edge's shift.", "The level (+1/0) is shallow: no deeper state of its electron was found by a search that began in PBEsol, and a hydrogen-like model with a calculated band mass of 0.26 free-electron masses binds it by under 0.01 eV.", "At a charge of +1, it has 9 Ca at 3.28 to 3.42 Å and 4 O at 3.95 Å, where Bi had 9 Ca at 3.22 to 3.35 Å and 4 O at 4.06 Å.", "At a charge of −1 the extra electrons spread widely from each of the search's usual starting structures that settled in PBEsol, whose conduction band lies too low. So four distorted starting structures were relaxed again at a k-point where that band lies 0.38 eV higher. None gave a settled structure with those electrons localised in the gap. A DX centre isn't ruled out.", "O₂ is taken as no richer than at 1000 K and 1 bar, and all else is at 0 K. With the Fermi level less than 0.88 eV above the valence-band top its energy is below zero, so it would form until it had pushed the Fermi level back."]}, "run_times": {"this_property": ["Our DFT code, r²SCAN single point, 2 runs (7 atoms): 5 s (75 k-points) and 6 s (243 k-points) on 4 vCPUs (AMD EPYC).", "Our DFT code, r²SCAN single point with band energies, 4 runs (7 atoms): from 5 s (75 k-points, bands at 12 k-points) to 8 s (75 k-points, bands at 39 k-points) on 4 vCPUs (AMD EPYC), summing to 25 s.", "Our DFT code, HSE06 single point with band energies (7 atoms, 147 k-points, bands at 3 k-points): 61 s on 16 vCPUs (AMD EPYC).", "Our DFT code, r²SCAN DFPT Γ-point phonons, permittivity and Born charges with their ground state (7 atoms, 147 k-points, 1,176-point k-mesh for the density and further k-points of its own for the field's response): 82 s on 16 vCPUs (AMD EPYC).", "Our DFT code, r²SCAN DFPT Γ-point phonons with their ground state (7 atoms, 512 k-points): 41 s on 16 vCPUs (AMD EPYC).", "pydefect, finite-size charge corrections, 7 runs: 2 to 3 s each on 4 vCPUs, summing to 16 s.", "Its runs, timed or not, include those on the perfect crystal, and any on an element, but not those behind its hull of competing phases."]}}